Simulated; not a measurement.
{"series": "Ions by the loss of NH2 from M(NH2)2, in the gas", "what_changes": "the central atom, M", "about": "These values are gathered from the members' own records, and the series may have further members that aren't given here. A pair of members is compared in the methods that have both. The methods disagree on it if two put it in opposite orders, each by more than any stated margin, and it's otherwise too close to tell if one is within that margin. Signs are counted likewise. A percentage is null where the mean size is within the margin. Agreement between methods doesn't show that they're right.", "quantities": [{"quantity": "the threshold at 0 K of dissociative attachment, with the electron on what is lost, in eV", "methods_and_checks": ["A threshold is the least energy that an electron has to bring for the parts at rest, with no barrier or resonance calculated, and a negative one means that the step gives out energy. Single points in PySCF, in a triple-zeta basis with diffuse functions (quadruple zeta for CCSD(T)), on ωB97X-D3(BJ) structures, with a shared spin–orbit shift and, unless the value is vertical, zero-point energy. A member may never have been made. Each ion has the lowest form that any start reached. Other isomers weren't searched for, and may lie lower. Thresholds of attachment aren't checked against measurements."], "members": [{"member": "e⁻ + Mg(NH2)2 → Mg(NH2) + NH2⁻", "ωB97M-V": 3.01, "PBE0-D3(BJ)": 2.84, "r²SCAN-D4": 2.81, "B2GP-PLYP-D3(BJ)": 2.9, "CCSD(T)": 2.91}, {"member": "e⁻ + Sc(NH2)2 → Sc(NH2) + NH2⁻", "note": "In the reference determinant of CCSD(T), Sc(NH2) is a mixture of spins (⟨S²⟩ is 0.28, against 0.00 for a pure singlet), which makes CCSD(T) and B2GP-PLYP-D3(BJ) less sure.", "ωB97M-V": 3.12, "PBE0-D3(BJ)": 3.38, "r²SCAN-D4": 3.38, "B2GP-PLYP-D3(BJ)": 3.3, "CCSD(T)": 3.12}, {"member": "e⁻ + Y(NH2)2 → Y(NH2) + NH2⁻", "ωB97M-V": 2.91, "PBE0-D3(BJ)": 3.22, "r²SCAN-D4": 3.38, "B2GP-PLYP-D3(BJ)": 3.0, "CCSD(T)": 2.83}, {"member": "e⁻ + La(NH2)2 → La(NH2) + NH2⁻", "ωB97M-V": 3.12, "PBE0-D3(BJ)": 3.28, "r²SCAN-D4": 3.19, "B2GP-PLYP-D3(BJ)": 3.17, "CCSD(T)": 3.01}, {"member": "e⁻ + Ti(NH2)2 → Ti(NH2) + NH2⁻", "ωB97M-V": 3.36, "PBE0-D3(BJ)": 3.39, "r²SCAN-D4": 3.43, "B2GP-PLYP-D3(BJ)": 3.42, "CCSD(T)": 3.48}, {"member": "e⁻ + Zr(NH2)2 → Zr(NH2) + NH2⁻", "note": "The methods disagree on the spin of Zr(NH2)2: the triplet is lower in PBE0-D3(BJ) and r²SCAN-D4, by up to 0.05 eV. The relaxed Zr(NH2)2 is taken as the singlet in every method. The methods disagree on the spin of Zr(NH2): the quartet is lower in PBE0-D3(BJ) and r²SCAN-D4, by up to 0.06 eV. The relaxed Zr(NH2) is taken as the doublet in every method. Its own record has more doubts.", "ωB97M-V": 3.57, "PBE0-D3(BJ)": 3.78, "r²SCAN-D4": 3.74, "B2GP-PLYP-D3(BJ)": 3.62, "CCSD(T)": 3.47}, {"member": "e⁻ + Hf(NH2)2 → Hf(NH2) + NH2⁻", "ωB97M-V": 3.75, "PBE0-D3(BJ)": 3.81, "r²SCAN-D4": 3.64, "B2GP-PLYP-D3(BJ)": 3.83, "CCSD(T)": 3.75}, {"member": "e⁻ + V(NH2)2 → V(NH2) + NH2⁻", "ωB97M-V": 3.06, "PBE0-D3(BJ)": 3.05, "r²SCAN-D4": 3.09, "B2GP-PLYP-D3(BJ)": 3.12, "CCSD(T)": 3.18}, {"member": "e⁻ + Nb(NH2)2 → Nb(NH2) + NH2⁻", "ωB97M-V": 3.34, "PBE0-D3(BJ)": 3.33, "r²SCAN-D4": 3.28, "B2GP-PLYP-D3(BJ)": 3.43, "CCSD(T)": 3.36}, {"member": "e⁻ + Ta(NH2)2 → Ta(NH2) + NH2⁻", "note": "In the reference determinant of B2GP-PLYP-D3(BJ), Ta(NH2) is a mixture of spins (⟨S²⟩ is 2.20, against 2.00 for a pure triplet), which makes B2GP-PLYP-D3(BJ) less sure.", "ωB97M-V": 3.71, "PBE0-D3(BJ)": 3.78, "r²SCAN-D4": 3.75, "B2GP-PLYP-D3(BJ)": 3.81, "CCSD(T)": 3.65}, {"member": "e⁻ + Mo(NH2)2 → Mo(NH2) + NH2⁻", "note": "Mo(NH2) keeps 1 imaginary mode, of up to 197i cm⁻¹, which pushing the atoms that way didn't remove.", "ωB97M-V": 2.93, "PBE0-D3(BJ)": 2.99, "r²SCAN-D4": 2.95, "B2GP-PLYP-D3(BJ)": 3.02, "CCSD(T)": 2.97}, {"member": "e⁻ + W(NH2)2 → W(NH2) + NH2⁻", "note": "The methods disagree on the spin of W(NH2)2: the triplet is lower in ωB97M-V, by up to 0.04 eV. The relaxed W(NH2)2 is taken as the quintet in every method. The methods disagree on the spin of W(NH2): the sextet is lower in PBE0-D3(BJ) and r²SCAN-D4, by up to 0.19 eV. The relaxed W(NH2) is taken as the quartet in every method.", "ωB97M-V": 3.17, "PBE0-D3(BJ)": 3.59, "r²SCAN-D4": 3.67, "B2GP-PLYP-D3(BJ)": 3.32, "CCSD(T)": 3.16}, {"member": "e⁻ + Ru(NH2)2 → Ru(NH2) + NH2⁻", "note": "The quintet of Ru(NH2)2 lies too close to its triplet to be sure of its spin.", "ωB97M-V": 2.42, "PBE0-D3(BJ)": 2.57, "r²SCAN-D4": 2.67, "B2GP-PLYP-D3(BJ)": 2.53, "CCSD(T)": 2.51}, {"member": "e⁻ + Co(NH2)2 → Co(NH2) + NH2⁻", "note": "In ωB97M-V, Co(NH2) is a mixture of spins (⟨S²⟩ is 2.20, against 2.00 for a pure triplet), and no energy is corrected for that.", "ωB97M-V": 2.79, "PBE0-D3(BJ)": 3.0, "r²SCAN-D4": 2.92, "B2GP-PLYP-D3(BJ)": 3.11, "CCSD(T)": 2.98}, {"member": "e⁻ + Rh(NH2)2 → Rh(NH2) + NH2⁻", "ωB97M-V": 2.09, "PBE0-D3(BJ)": 2.29, "r²SCAN-D4": 2.37, "B2GP-PLYP-D3(BJ)": 2.29, "CCSD(T)": 2.28}, {"member": "e⁻ + Ir(NH2)2 → Ir(NH2) + NH2⁻", "ωB97M-V": 2.92, "PBE0-D3(BJ)": 3.1, "r²SCAN-D4": 3.14, "B2GP-PLYP-D3(BJ)": 3.03, "CCSD(T)": 2.99}, {"member": "e⁻ + Ni(NH2)2 → Ni(NH2) + NH2⁻", "note": "In the reference determinant of CCSD(T), Ni(NH2) is a mixture of spins (⟨S²⟩ is 1.24, against 0.75 for a pure doublet), which makes CCSD(T) and B2GP-PLYP-D3(BJ) less sure. In B2GP-PLYP-D3(BJ), Ni(NH2) slid away from the electronic state that it started in.", "ωB97M-V": 2.62, "PBE0-D3(BJ)": 2.79, "r²SCAN-D4": 2.89, "B2GP-PLYP-D3(BJ)": 3.15, "CCSD(T)": 2.65}, {"member": "e⁻ + Cu(NH2)2 → Cu(NH2) + NH2⁻", "note": "The double hybrid lies 0.73 eV outside the other functionals' range for this value. Either side may be wrong, as where one determinant describes a species badly.", "ωB97M-V": 1.98, "PBE0-D3(BJ)": 2.26, "r²SCAN-D4": 2.59, "B2GP-PLYP-D3(BJ)": 1.26, "CCSD(T)": 1.92}, {"member": "e⁻ + Zn(NH2)2 → Zn(NH2) + NH2⁻", "ωB97M-V": 2.98, "PBE0-D3(BJ)": 2.95, "r²SCAN-D4": 2.91, "B2GP-PLYP-D3(BJ)": 2.95, "CCSD(T)": 3.06}, {"member": "e⁻ + B(NH2)2 → B(NH2) + NH2⁻", "ωB97M-V": 3.14, "PBE0-D3(BJ)": 3.62, "r²SCAN-D4": 3.63, "B2GP-PLYP-D3(BJ)": 3.33, "CCSD(T)": 3.06}, {"member": "e⁻ + Al(NH2)2 → Al(NH2) + NH2⁻", "ωB97M-V": 1.8, "PBE0-D3(BJ)": 2.13, "r²SCAN-D4": 2.25, "B2GP-PLYP-D3(BJ)": 2.02, "CCSD(T)": 1.9}, {"member": "e⁻ + Ga(NH2)2 → Ga(NH2) + NH2⁻", "ωB97M-V": 0.89, "PBE0-D3(BJ)": 1.1, "r²SCAN-D4": 1.14, "B2GP-PLYP-D3(BJ)": 0.99, "CCSD(T)": 0.9}, {"member": "e⁻ + In(NH2)2 → In(NH2) + NH2⁻", "ωB97M-V": 0.54, "PBE0-D3(BJ)": 0.67, "r²SCAN-D4": 0.71, "B2GP-PLYP-D3(BJ)": 0.48, "CCSD(T)": 0.44}, {"member": "e⁻ + Si(NH2)2 → Si(NH2) + NH2⁻", "ωB97M-V": 3.67, "PBE0-D3(BJ)": 3.59, "r²SCAN-D4": 3.52, "B2GP-PLYP-D3(BJ)": 3.58, "CCSD(T)": 3.53}, {"member": "e⁻ + Ge(NH2)2 → Ge(NH2) + NH2⁻", "ωB97M-V": 2.93, "PBE0-D3(BJ)": 2.96, "r²SCAN-D4": 2.91, "B2GP-PLYP-D3(BJ)": 2.94, "CCSD(T)": 2.89}, {"member": "e⁻ + Sn(NH2)2 → Sn(NH2) + NH2⁻", "ωB97M-V": 2.55, "PBE0-D3(BJ)": 2.58, "r²SCAN-D4": 2.55, "B2GP-PLYP-D3(BJ)": 2.56, "CCSD(T)": 2.51}, {"member": "e⁻ + P(NH2)2 → P(NH2) + NH2⁻", "note": "The methods disagree on the spin of P(NH2): the singlet is lower in ωB97M-V, by up to 0.10 eV. The relaxed P(NH2) is taken as the triplet in every method.", "ωB97M-V": 2.72, "PBE0-D3(BJ)": 2.73, "r²SCAN-D4": 2.63, "B2GP-PLYP-D3(BJ)": 2.6, "CCSD(T)": 2.54}, {"member": "e⁻ + As(NH2)2 → As(NH2) + NH2⁻", "note": "The singlet of As(NH2) lies too close to its triplet to be sure of its spin.", "ωB97M-V": 2.17, "PBE0-D3(BJ)": 2.25, "r²SCAN-D4": 2.18, "B2GP-PLYP-D3(BJ)": 2.14, "CCSD(T)": 2.07}, {"member": "e⁻ + Sb(NH2)2 → Sb(NH2) + NH2⁻", "note": "The singlet of Sb(NH2) lies too close to its triplet to be sure of its spin.", "ωB97M-V": 1.95, "PBE0-D3(BJ)": 2.01, "r²SCAN-D4": 1.95, "B2GP-PLYP-D3(BJ)": 1.93, "CCSD(T)": 1.86}, {"member": "e⁻ + Bi(NH2)2 → Bi(NH2) + NH2⁻", "ωB97M-V": 1.31, "PBE0-D3(BJ)": 1.39, "r²SCAN-D4": 1.33, "B2GP-PLYP-D3(BJ)": 1.3, "CCSD(T)": 1.2}, {"member": "e⁻ + S(NH2)2 → H2NS + NH2⁻", "ωB97M-V": 1.88, "PBE0-D3(BJ)": 1.94, "r²SCAN-D4": 1.8, "B2GP-PLYP-D3(BJ)": 1.78, "CCSD(T)": 1.77}, {"member": "e⁻ + Se(NH2)2 → Se(NH2) + NH2⁻", "ωB97M-V": 1.62, "PBE0-D3(BJ)": 1.72, "r²SCAN-D4": 1.61, "B2GP-PLYP-D3(BJ)": 1.59, "CCSD(T)": 1.61}, {"member": "e⁻ + Te(NH2)2 → Te(NH2) + NH2⁻", "ωB97M-V": 1.62, "PBE0-D3(BJ)": 1.7, "r²SCAN-D4": 1.6, "B2GP-PLYP-D3(BJ)": 1.61, "CCSD(T)": 1.6}], "agreement": {"margin": 0.05, "all methods": {"on_each_member's_sign": {"agree": 33, "disagree": 0}, "on_each_pair's_order": {"agree": 437, "disagree": 52, "too_close_to_tell": 39}}, "PBE0-D3(BJ) against ωB97M-V": {"on_each_member's_sign": {"agree": 33, "disagree": 0}, "on_each_pair's_order": {"agree": 474, "disagree": 16, "too_close_to_tell": 38}, "mean_difference": 0.126, "mean_absolute_difference_as_percent_of_the_mean_size": 5.5, "mean_absolute_difference_in_changes_between_members_as_percent_of_their_mean_size": 17.1}, "r²SCAN-D4 against ωB97M-V": {"on_each_member's_sign": {"agree": 33, "disagree": 0}, "on_each_pair's_order": {"agree": 462, "disagree": 28, "too_close_to_tell": 38}, "mean_difference": 0.12, "mean_absolute_difference_as_percent_of_the_mean_size": 6.5, "mean_absolute_difference_in_changes_between_members_as_percent_of_their_mean_size": 25.6}, "B2GP-PLYP-D3(BJ) against ωB97M-V": {"on_each_member's_sign": {"agree": 33, "disagree": 0}, "on_each_pair's_order": {"agree": 472, "disagree": 24, "too_close_to_tell": 32}, "mean_difference": 0.0445, "mean_absolute_difference_as_percent_of_the_mean_size": 4.8, "mean_absolute_difference_in_changes_between_members_as_percent_of_their_mean_size": 19.9}, "CCSD(T) against ωB97M-V": {"on_each_member's_sign": {"agree": 33, "disagree": 0}, "on_each_pair's_order": {"agree": 480, "disagree": 11, "too_close_to_tell": 37}, "mean_difference": -0.0145, "mean_absolute_difference_as_percent_of_the_mean_size": 3.0, "mean_absolute_difference_in_changes_between_members_as_percent_of_their_mean_size": 11.8}}}, {"quantity": "the threshold at 0 K of dissociative ionisation, in eV", "methods_and_checks": ["A threshold is the least energy that an electron has to bring for the parts at rest, with no barrier or resonance calculated, and a negative one means that the step gives out energy. Single points in PySCF, in a triple-zeta basis with diffuse functions (quadruple zeta for CCSD(T)), on ωB97X-D3(BJ) structures, with a shared spin–orbit shift and, unless the value is vertical, zero-point energy. A member may never have been made. Each ion has the lowest form that any start reached. Other isomers weren't searched for, and may lie lower. The check that follows covers only the members that are marked as within it. On 16 measured thresholds of dissociative ionisation (of halomethanes, three hydrides and three carbonyls), ωB97M-V is off by a mean of 0.25 eV (2.1%), which passes the limit of 3% that was set beforehand, as do its trends."], "members": [{"member": "e⁻ + Mg(NH2)2 → Mg(NH2)⁺ + NH2 + 2 e⁻", "ωB97M-V": 10.66, "PBE0-D3(BJ)": 10.59, "r²SCAN-D4": 10.53, "B2GP-PLYP-D3(BJ)": 10.67, "CCSD(T)": 10.71}, {"member": "e⁻ + Sc(NH2)2 → Sc(NH2)⁺ + NH2 + 2 e⁻", "note": "ωB97M-V is 0.48 eV from CCSD(T) for this value, so the main value is unsure.", "ωB97M-V": 9.85, "PBE0-D3(BJ)": 9.88, "r²SCAN-D4": 9.78, "B2GP-PLYP-D3(BJ)": 10.14, "CCSD(T)": 10.33}, {"member": "e⁻ + Y(NH2)2 → Y(NH2)⁺ + NH2 + 2 e⁻", "ωB97M-V": 9.66, "PBE0-D3(BJ)": 9.64, "r²SCAN-D4": 9.55, "B2GP-PLYP-D3(BJ)": 9.66, "CCSD(T)": 9.72}, {"member": "e⁻ + La(NH2)2 → La(NH2)⁺ + NH2 + 2 e⁻", "ωB97M-V": 9.07, "PBE0-D3(BJ)": 9.04, "r²SCAN-D4": 8.91, "B2GP-PLYP-D3(BJ)": 9.17, "CCSD(T)": 9.19}, {"member": "e⁻ + Ti(NH2)2 → Ti(NH2)⁺ + NH2 + 2 e⁻", "ωB97M-V": 10.19, "PBE0-D3(BJ)": 10.23, "r²SCAN-D4": 10.36, "B2GP-PLYP-D3(BJ)": 10.28, "CCSD(T)": 10.49}, {"member": "e⁻ + Zr(NH2)2 → Zr(NH2)⁺ + NH2 + 2 e⁻", "note": "The methods disagree on the spin of Zr(NH2)2: the triplet is lower in PBE0-D3(BJ) and r²SCAN-D4, by up to 0.05 eV. The relaxed Zr(NH2)2 is taken as the singlet in every method. In ωB97M-V, Zr(NH2)2 is a mixture of spins (⟨S²⟩ is 0.58, against 0.00 for a pure singlet), and no energy is corrected for that.", "ωB97M-V": 10.31, "PBE0-D3(BJ)": 10.21, "r²SCAN-D4": 10.15, "B2GP-PLYP-D3(BJ)": 10.27, "CCSD(T)": 10.43}, {"member": "e⁻ + Hf(NH2)2 → Hf(NH2)⁺ + NH2 + 2 e⁻", "note": "In ωB97M-V, Hf(NH2)⁺ is a mixture of spins (⟨S²⟩ is 0.18, against 0.00 for a pure singlet), and no energy is corrected for that.", "ωB97M-V": 10.67, "PBE0-D3(BJ)": 10.6, "r²SCAN-D4": 10.39, "B2GP-PLYP-D3(BJ)": 10.75, "CCSD(T)": 10.79}, {"member": "e⁻ + V(NH2)2 → V(NH2)⁺ + NH2 + 2 e⁻", "ωB97M-V": 10.21, "PBE0-D3(BJ)": 10.22, "r²SCAN-D4": 10.32, "B2GP-PLYP-D3(BJ)": 10.24, "CCSD(T)": 10.46}, {"member": "e⁻ + Nb(NH2)2 → Nb(NH2)⁺ + NH2 + 2 e⁻", "ωB97M-V": 10.45, "PBE0-D3(BJ)": 10.51, "r²SCAN-D4": 10.57, "B2GP-PLYP-D3(BJ)": 10.58, "CCSD(T)": 10.7}, {"member": "e⁻ + Ta(NH2)2 → Ta(NH2)⁺ + NH2 + 2 e⁻", "note": "The doublet of Ta(NH2)⁺ lies too close to its quartet to be sure of its spin.", "ωB97M-V": 11.39, "PBE0-D3(BJ)": 11.08, "r²SCAN-D4": 11.07, "B2GP-PLYP-D3(BJ)": 11.34, "CCSD(T)": 11.37}, {"member": "e⁻ + Mo(NH2)2 → Mo(NH2)⁺ + NH2 + 2 e⁻", "ωB97M-V": 10.34, "PBE0-D3(BJ)": 10.3, "r²SCAN-D4": 10.26, "B2GP-PLYP-D3(BJ)": 10.39, "CCSD(T)": 10.4}, {"member": "e⁻ + W(NH2)2 → W(NH2)⁺ + NH2 + 2 e⁻", "note": "The methods disagree on the spin of W(NH2)2: the triplet is lower in ωB97M-V, by up to 0.04 eV. The relaxed W(NH2)2 is taken as the quintet in every method.", "ωB97M-V": 10.82, "PBE0-D3(BJ)": 10.74, "r²SCAN-D4": 10.68, "B2GP-PLYP-D3(BJ)": 10.79, "CCSD(T)": 10.78}, {"member": "e⁻ + Ru(NH2)2 → Ru(NH2)⁺ + NH2 + 2 e⁻", "note": "The quintet of Ru(NH2)2 lies too close to its triplet to be sure of its spin.", "ωB97M-V": 10.39, "PBE0-D3(BJ)": 10.36, "r²SCAN-D4": 10.46, "B2GP-PLYP-D3(BJ)": 10.42, "CCSD(T)": 10.5}, {"member": "e⁻ + Co(NH2)2 → Co(NH2)⁺ + NH2 + 2 e⁻", "ωB97M-V": 10.78, "PBE0-D3(BJ)": 10.72, "r²SCAN-D4": 10.71, "B2GP-PLYP-D3(BJ)": 10.87, "CCSD(T)": 10.96}, {"member": "e⁻ + Rh(NH2)2 → Rh(NH2)⁺ + NH2 + 2 e⁻", "ωB97M-V": 10.28, "PBE0-D3(BJ)": 10.24, "r²SCAN-D4": 10.33, "B2GP-PLYP-D3(BJ)": 10.43, "CCSD(T)": 10.52}, {"member": "e⁻ + Ir(NH2)2 → Ir(NH2)⁺ + NH2 + 2 e⁻", "ωB97M-V": 11.64, "PBE0-D3(BJ)": 11.61, "r²SCAN-D4": 11.74, "B2GP-PLYP-D3(BJ)": 11.75, "CCSD(T)": 11.85}, {"member": "e⁻ + Ni(NH2)2 → Ni(NH2)⁺ + NH2 + 2 e⁻", "ωB97M-V": 10.87, "PBE0-D3(BJ)": 10.83, "r²SCAN-D4": 11.0, "B2GP-PLYP-D3(BJ)": 10.45, "CCSD(T)": 11.0}, {"member": "e⁻ + Cu(NH2)2 → Cu(NH2)⁺ + NH2 + 2 e⁻", "note": "The double hybrid lies 0.67 eV outside the other functionals' range for this value. Either side may be wrong, as where one determinant describes a species badly.", "ωB97M-V": 10.53, "PBE0-D3(BJ)": 10.65, "r²SCAN-D4": 11.03, "B2GP-PLYP-D3(BJ)": 9.86, "CCSD(T)": 10.59}, {"member": "e⁻ + Zn(NH2)2 → Zn(NH2)⁺ + NH2 + 2 e⁻", "ωB97M-V": 11.62, "PBE0-D3(BJ)": 11.51, "r²SCAN-D4": 11.59, "B2GP-PLYP-D3(BJ)": 11.55, "CCSD(T)": 11.7}, {"member": "e⁻ + B(NH2)2 → B(NH2)⁺ + NH2 + 2 e⁻", "ωB97M-V": 12.85, "PBE0-D3(BJ)": 12.94, "r²SCAN-D4": 12.79, "B2GP-PLYP-D3(BJ)": 12.82, "CCSD(T)": 12.86}, {"member": "e⁻ + Al(NH2)2 → Al(NH2)⁺ + NH2 + 2 e⁻", "ωB97M-V": 10.95, "PBE0-D3(BJ)": 11.01, "r²SCAN-D4": 10.98, "B2GP-PLYP-D3(BJ)": 11.0, "CCSD(T)": 11.1}, {"member": "e⁻ + Ga(NH2)2 → Ga(NH2)⁺ + NH2 + 2 e⁻", "ωB97M-V": 10.06, "PBE0-D3(BJ)": 10.08, "r²SCAN-D4": 10.2, "B2GP-PLYP-D3(BJ)": 10.15, "CCSD(T)": 10.22}, {"member": "e⁻ + In(NH2)2 → In(NH2)⁺ + NH2 + 2 e⁻", "ωB97M-V": 9.11, "PBE0-D3(BJ)": 9.02, "r²SCAN-D4": 9.11, "B2GP-PLYP-D3(BJ)": 8.99, "CCSD(T)": 9.09}, {"member": "e⁻ + Si(NH2)2 → Si(NH2)⁺ + NH2 + 2 e⁻", "ωB97M-V": 10.97, "PBE0-D3(BJ)": 11.1, "r²SCAN-D4": 11.08, "B2GP-PLYP-D3(BJ)": 11.01, "CCSD(T)": 11.08}, {"member": "e⁻ + Ge(NH2)2 → Ge(NH2)⁺ + NH2 + 2 e⁻", "ωB97M-V": 10.36, "PBE0-D3(BJ)": 10.39, "r²SCAN-D4": 10.42, "B2GP-PLYP-D3(BJ)": 10.39, "CCSD(T)": 10.45}, {"member": "e⁻ + Sn(NH2)2 → Sn(NH2)⁺ + NH2 + 2 e⁻", "ωB97M-V": 9.8, "PBE0-D3(BJ)": 9.75, "r²SCAN-D4": 9.78, "B2GP-PLYP-D3(BJ)": 9.77, "CCSD(T)": 9.84}, {"member": "e⁻ + P(NH2)2 → P(NH2)⁺ + NH2 + 2 e⁻", "ωB97M-V": 10.75, "PBE0-D3(BJ)": 10.85, "r²SCAN-D4": 10.76, "B2GP-PLYP-D3(BJ)": 10.7, "CCSD(T)": 10.74}, {"member": "e⁻ + As(NH2)2 → As(NH2)⁺ + NH2 + 2 e⁻", "ωB97M-V": 10.28, "PBE0-D3(BJ)": 10.35, "r²SCAN-D4": 10.3, "B2GP-PLYP-D3(BJ)": 10.24, "CCSD(T)": 10.29}, {"member": "e⁻ + Sb(NH2)2 → Sb(NH2)⁺ + NH2 + 2 e⁻", "ωB97M-V": 9.93, "PBE0-D3(BJ)": 9.92, "r²SCAN-D4": 9.89, "B2GP-PLYP-D3(BJ)": 9.84, "CCSD(T)": 9.9}, {"member": "e⁻ + Bi(NH2)2 → Bi(NH2)⁺ + NH2 + 2 e⁻", "ωB97M-V": 9.3, "PBE0-D3(BJ)": 9.29, "r²SCAN-D4": 9.25, "B2GP-PLYP-D3(BJ)": 9.21, "CCSD(T)": 9.23}, {"member": "e⁻ + S(NH2)2 → H2NS⁺ + NH2 + 2 e⁻", "ωB97M-V": 11.21, "PBE0-D3(BJ)": 11.35, "r²SCAN-D4": 11.25, "B2GP-PLYP-D3(BJ)": 11.15, "CCSD(T)": 11.11}, {"member": "e⁻ + Se(NH2)2 → Se(NH2)⁺ + NH2 + 2 e⁻", "note": "In ωB97M-V, Se(NH2)⁺ is a mixture of spins (⟨S²⟩ is 0.27, against 0.00 for a pure singlet), and no energy is corrected for that.", "ωB97M-V": 10.83, "PBE0-D3(BJ)": 10.85, "r²SCAN-D4": 10.74, "B2GP-PLYP-D3(BJ)": 10.8, "CCSD(T)": 10.8}, {"member": "e⁻ + Te(NH2)2 → Te(NH2)⁺ + NH2 + 2 e⁻", "note": "The methods disagree on the spin of Te(NH2)⁺: the singlet is lower in ωB97M-V, by up to 0.02 eV. The relaxed Te(NH2)⁺ is taken as the triplet in every method.", "ωB97M-V": 10.44, "PBE0-D3(BJ)": 10.36, "r²SCAN-D4": 10.2, "B2GP-PLYP-D3(BJ)": 10.34, "CCSD(T)": 10.46}], "agreement": {"margin": 0.05, "all methods": {"on_each_member's_sign": {"agree": 33, "disagree": 0}, "on_each_pair's_order": {"agree": 428, "disagree": 51, "too_close_to_tell": 49}}, "PBE0-D3(BJ) against ωB97M-V": {"on_each_member's_sign": {"agree": 33, "disagree": 0}, "on_each_pair's_order": {"agree": 489, "disagree": 3, "too_close_to_tell": 36}, "mean_difference": -0.0106, "mean_absolute_difference_as_percent_of_the_mean_size": 0.6, "mean_absolute_difference_in_changes_between_members_as_percent_of_their_mean_size": 11.5}, "r²SCAN-D4 against ωB97M-V": {"on_each_member's_sign": {"agree": 33, "disagree": 0}, "on_each_pair's_order": {"agree": 467, "disagree": 22, "too_close_to_tell": 39}, "mean_difference": -0.0118, "mean_absolute_difference_as_percent_of_the_mean_size": 1.1, "mean_absolute_difference_in_changes_between_members_as_percent_of_their_mean_size": 20.0}, "B2GP-PLYP-D3(BJ) against ωB97M-V": {"on_each_member's_sign": {"agree": 33, "disagree": 0}, "on_each_pair's_order": {"agree": 469, "disagree": 19, "too_close_to_tell": 40}, "mean_difference": -0.0167, "mean_absolute_difference_as_percent_of_the_mean_size": 0.9, "mean_absolute_difference_in_changes_between_members_as_percent_of_their_mean_size": 18.7}, "CCSD(T) against ωB97M-V": {"on_each_member's_sign": {"agree": 33, "disagree": 0}, "on_each_pair's_order": {"agree": 472, "disagree": 11, "too_close_to_tell": 45}, "mean_difference": 0.0936, "mean_absolute_difference_as_percent_of_the_mean_size": 1.1, "mean_absolute_difference_in_changes_between_members_as_percent_of_their_mean_size": 16.2}}}, {"quantity": "the threshold at 0 K of dissociative attachment, with the electron on what remains, in eV", "methods_and_checks": ["A threshold is the least energy that an electron has to bring for the parts at rest, with no barrier or resonance calculated, and a negative one means that the step gives out energy. Single points in PySCF, in a triple-zeta basis with diffuse functions (quadruple zeta for CCSD(T)), on ωB97X-D3(BJ) structures, with a shared spin–orbit shift and, unless the value is vertical, zero-point energy. A member may never have been made. Each ion has the lowest form that any start reached. Other isomers weren't searched for, and may lie lower. Thresholds of attachment aren't checked against measurements."], "members": [{"member": "e⁻ + Mg(NH2)2 → Mg(NH2)⁻ + NH2", "ωB97M-V": 2.6, "PBE0-D3(BJ)": 2.39, "r²SCAN-D4": 2.43, "B2GP-PLYP-D3(BJ)": 2.59, "CCSD(T)": 2.54}, {"member": "e⁻ + Sc(NH2)2 → Sc(NH2)⁻ + NH2", "ωB97M-V": 3.36, "PBE0-D3(BJ)": 3.39, "r²SCAN-D4": 3.41, "B2GP-PLYP-D3(BJ)": 3.54, "CCSD(T)": 3.48}, {"member": "e⁻ + La(NH2)2 → La(NH2)⁻ + NH2", "note": "In the reference determinant of B2GP-PLYP-D3(BJ), La(NH2)⁻ is a mixture of spins (⟨S²⟩ is 0.92, against 0.75 for a pure doublet), which makes B2GP-PLYP-D3(BJ) less sure.", "ωB97M-V": 3.43, "PBE0-D3(BJ)": 3.32, "r²SCAN-D4": 3.2, "B2GP-PLYP-D3(BJ)": 3.45, "CCSD(T)": 3.24}, {"member": "e⁻ + Ti(NH2)2 → Ti(NH2)⁻ + NH2", "ωB97M-V": 3.31, "PBE0-D3(BJ)": 3.37, "r²SCAN-D4": 3.49, "B2GP-PLYP-D3(BJ)": 3.39, "CCSD(T)": 3.35}, {"member": "e⁻ + Zr(NH2)2 → Zr(NH2)⁻ + NH2", "note": "The methods disagree on the spin of Zr(NH2)2: the triplet is lower in PBE0-D3(BJ) and r²SCAN-D4, by up to 0.05 eV. The relaxed Zr(NH2)2 is taken as the singlet in every method. In ωB97M-V, Zr(NH2)2 is a mixture of spins (⟨S²⟩ is 0.58, against 0.00 for a pure singlet), and no energy is corrected for that. Its own record has more doubts.", "ωB97M-V": 3.81, "PBE0-D3(BJ)": 3.75, "r²SCAN-D4": 3.7, "B2GP-PLYP-D3(BJ)": 3.87, "CCSD(T)": 3.75}, {"member": "e⁻ + V(NH2)2 → V(NH2)⁻ + NH2", "ωB97M-V": 3.12, "PBE0-D3(BJ)": 3.15, "r²SCAN-D4": 3.25, "B2GP-PLYP-D3(BJ)": 3.19, "CCSD(T)": 3.17}, {"member": "e⁻ + Nb(NH2)2 → Nb(NH2)⁻ + NH2", "note": "In the reference determinant of B2GP-PLYP-D3(BJ), Nb(NH2)⁻ is a mixture of spins (⟨S²⟩ is 4.11, against 3.75 for a pure quartet), which makes B2GP-PLYP-D3(BJ) less sure.", "ωB97M-V": 3.43, "PBE0-D3(BJ)": 3.48, "r²SCAN-D4": 3.45, "B2GP-PLYP-D3(BJ)": 3.56, "CCSD(T)": 3.35}, {"member": "e⁻ + Ta(NH2)2 → Ta(NH2)⁻ + NH2", "ωB97M-V": 4.22, "PBE0-D3(BJ)": 4.04, "r²SCAN-D4": 4.07, "B2GP-PLYP-D3(BJ)": 4.33, "CCSD(T)": 4.07}, {"member": "e⁻ + Mo(NH2)2 → Mo(NH2)⁻ + NH2", "ωB97M-V": 2.99, "PBE0-D3(BJ)": 3.13, "r²SCAN-D4": 3.08, "B2GP-PLYP-D3(BJ)": 3.15, "CCSD(T)": 3.0}, {"member": "e⁻ + W(NH2)2 → W(NH2)⁻ + NH2", "note": "The methods disagree on the spin of W(NH2)2: the triplet is lower in ωB97M-V, by up to 0.04 eV. The relaxed W(NH2)2 is taken as the quintet in every method.", "ωB97M-V": 3.32, "PBE0-D3(BJ)": 3.53, "r²SCAN-D4": 3.5, "B2GP-PLYP-D3(BJ)": 3.51, "CCSD(T)": 3.29}, {"member": "e⁻ + Ru(NH2)2 → Ru(NH2)⁻ + NH2", "note": "The methods disagree on the spin of Ru(NH2)⁻: the quintet is lower in B2GP-PLYP-D3(BJ), by up to 0.04 eV. The relaxed Ru(NH2)⁻ is taken as the triplet in every method. The quintet of Ru(NH2)2 lies too close to its triplet to be sure of its spin. Its own record has more doubts.", "ωB97M-V": 2.35, "PBE0-D3(BJ)": 2.4, "r²SCAN-D4": 2.37, "B2GP-PLYP-D3(BJ)": 2.48, "CCSD(T)": 2.32}, {"member": "e⁻ + Co(NH2)2 → Co(NH2)⁻ + NH2", "ωB97M-V": 2.61, "PBE0-D3(BJ)": 2.6, "r²SCAN-D4": 2.47, "B2GP-PLYP-D3(BJ)": 2.72, "CCSD(T)": 2.65}, {"member": "e⁻ + Rh(NH2)2 → Rh(NH2)⁻ + NH2", "note": "In ωB97M-V, Rh(NH2)⁻ is a mixture of spins (⟨S²⟩ is 0.96, against 0.75 for a pure doublet), and no energy is corrected for that.", "ωB97M-V": 2.08, "PBE0-D3(BJ)": 2.09, "r²SCAN-D4": 2.04, "B2GP-PLYP-D3(BJ)": 2.25, "CCSD(T)": 2.08}, {"member": "e⁻ + Ir(NH2)2 → Ir(NH2)⁻ + NH2", "note": "In the reference determinant of B2GP-PLYP-D3(BJ), Ir(NH2)⁻ is a mixture of spins (⟨S²⟩ is 1.00, against 0.75 for a pure doublet), which makes B2GP-PLYP-D3(BJ) less sure.", "ωB97M-V": 2.71, "PBE0-D3(BJ)": 2.72, "r²SCAN-D4": 2.72, "B2GP-PLYP-D3(BJ)": 2.77, "CCSD(T)": 2.62}, {"member": "e⁻ + Ni(NH2)2 → Ni(NH2)⁻ + NH2", "note": "The methods disagree on the spin of Ni(NH2)⁻: the singlet is lower in B2GP-PLYP-D3(BJ), by up to 0.45 eV. The relaxed Ni(NH2)⁻ is taken as the triplet in every method. In CCSD(T), Ni(NH2)⁻ slid away from the electronic state that it started in.", "ωB97M-V": 2.6, "PBE0-D3(BJ)": 2.55, "r²SCAN-D4": 2.59, "B2GP-PLYP-D3(BJ)": 2.75, "CCSD(T)": 2.68}, {"member": "e⁻ + Cu(NH2)2 → Cu(NH2)⁻ + NH2", "note": "The double hybrid lies 0.79 eV outside the other functionals' range for this value. Either side may be wrong, as where one determinant describes a species badly.", "ωB97M-V": 2.03, "PBE0-D3(BJ)": 2.06, "r²SCAN-D4": 2.27, "B2GP-PLYP-D3(BJ)": 1.24, "CCSD(T)": 1.95}, {"member": "e⁻ + Zn(NH2)2 → Zn(NH2)⁻ + NH2", "ωB97M-V": 2.44, "PBE0-D3(BJ)": 2.36, "r²SCAN-D4": 2.32, "B2GP-PLYP-D3(BJ)": 2.43, "CCSD(T)": 2.53}, {"member": "e⁻ + Si(NH2)2 → Si(NH2)⁻ + NH2", "note": "The singlet of Si(NH2)⁻ lies too close to its triplet to be sure of its spin.", "ωB97M-V": 4.41, "PBE0-D3(BJ)": 4.03, "r²SCAN-D4": 3.89, "B2GP-PLYP-D3(BJ)": 4.27, "CCSD(T)": 4.22}, {"member": "e⁻ + Ge(NH2)2 → Ge(NH2)⁻ + NH2", "ωB97M-V": 3.44, "PBE0-D3(BJ)": 3.22, "r²SCAN-D4": 3.1, "B2GP-PLYP-D3(BJ)": 3.43, "CCSD(T)": 3.38}, {"member": "e⁻ + Sn(NH2)2 → Sn(NH2)⁻ + NH2", "ωB97M-V": 2.7, "PBE0-D3(BJ)": 2.5, "r²SCAN-D4": 2.39, "B2GP-PLYP-D3(BJ)": 2.7, "CCSD(T)": 2.63}, {"member": "e⁻ + P(NH2)2 → P(NH2)⁻ + NH2", "ωB97M-V": 2.79, "PBE0-D3(BJ)": 2.76, "r²SCAN-D4": 2.66, "B2GP-PLYP-D3(BJ)": 2.76, "CCSD(T)": 2.69}, {"member": "e⁻ + As(NH2)2 → As(NH2)⁻ + NH2", "ωB97M-V": 2.13, "PBE0-D3(BJ)": 2.13, "r²SCAN-D4": 2.04, "B2GP-PLYP-D3(BJ)": 2.14, "CCSD(T)": 2.09}, {"member": "e⁻ + Sb(NH2)2 → Sb(NH2)⁻ + NH2", "ωB97M-V": 1.65, "PBE0-D3(BJ)": 1.64, "r²SCAN-D4": 1.58, "B2GP-PLYP-D3(BJ)": 1.68, "CCSD(T)": 1.62}, {"member": "e⁻ + Bi(NH2)2 → Bi(NH2)⁻ + NH2", "ωB97M-V": 0.97, "PBE0-D3(BJ)": 0.97, "r²SCAN-D4": 0.93, "B2GP-PLYP-D3(BJ)": 1.01, "CCSD(T)": 0.95}, {"member": "e⁻ + S(NH2)2 → H2NS⁻ + NH2", "ωB97M-V": 1.5, "PBE0-D3(BJ)": 1.55, "r²SCAN-D4": 1.39, "B2GP-PLYP-D3(BJ)": 1.43, "CCSD(T)": 1.38}, {"member": "e⁻ + Se(NH2)2 → Se(NH2)⁻ + NH2", "ωB97M-V": 0.98, "PBE0-D3(BJ)": 1.0, "r²SCAN-D4": 0.86, "B2GP-PLYP-D3(BJ)": 0.94, "CCSD(T)": 0.92}, {"member": "e⁻ + Te(NH2)2 → Te(NH2)⁻ + NH2", "ωB97M-V": 0.75, "PBE0-D3(BJ)": 0.74, "r²SCAN-D4": 0.63, "B2GP-PLYP-D3(BJ)": 0.74, "CCSD(T)": 0.72}], "agreement": {"margin": 0.05, "all methods": {"on_each_member's_sign": {"agree": 27, "disagree": 0}, "on_each_pair's_order": {"agree": 308, "disagree": 21, "too_close_to_tell": 22}}, "PBE0-D3(BJ) against ωB97M-V": {"on_each_member's_sign": {"agree": 27, "disagree": 0}, "on_each_pair's_order": {"agree": 323, "disagree": 6, "too_close_to_tell": 22}, "mean_difference": -0.0319, "mean_absolute_difference_as_percent_of_the_mean_size": 3.1, "mean_absolute_difference_in_changes_between_members_as_percent_of_their_mean_size": 12.0}, "r²SCAN-D4 against ωB97M-V": {"on_each_member's_sign": {"agree": 27, "disagree": 0}, "on_each_pair's_order": {"agree": 317, "disagree": 12, "too_close_to_tell": 22}, "mean_difference": -0.0704, "mean_absolute_difference_as_percent_of_the_mean_size": 5.2, "mean_absolute_difference_in_changes_between_members_as_percent_of_their_mean_size": 17.2}, "B2GP-PLYP-D3(BJ) against ωB97M-V": {"on_each_member's_sign": {"agree": 27, "disagree": 0}, "on_each_pair's_order": {"agree": 319, "disagree": 7, "too_close_to_tell": 25}, "mean_difference": 0.0219, "mean_absolute_difference_as_percent_of_the_mean_size": 3.9, "mean_absolute_difference_in_changes_between_members_as_percent_of_their_mean_size": 14.2}, "CCSD(T) against ωB97M-V": {"on_each_member's_sign": {"agree": 27, "disagree": 0}, "on_each_pair's_order": {"agree": 324, "disagree": 5, "too_close_to_tell": 22}, "mean_difference": -0.0393, "mean_absolute_difference_as_percent_of_the_mean_size": 2.7, "mean_absolute_difference_in_changes_between_members_as_percent_of_their_mean_size": 8.2}}}]}